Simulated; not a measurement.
{"formula": "YbIn2P2", "space_group": "R-3m", "property": "band gap", "method": {"name": "HSE06, without phonons or spin–orbit coupling, but for the values that name the coupling", "program": "dft", "known_error": "In our tests on two compounds of divalent ytterbium, HSE06's gap without spin–orbit coupling was 0.3 and 0.85 eV narrower than the measured one."}, "notes": ["The change that spin–orbit coupling makes to the gap is from HSE06 made self-consistent with it.", "HSE06 puts ytterbium's filled 4f levels too high, so a gap that starts from them is too narrow, and far too narrow with the coupling.", "Coordinates of k are in the reciprocal axes of the conventional cell.", "The remaining notes are on the crystal's structure and ground state.", "r²SCAN binds trivalent Yb too weakly, by about 0.6 eV for each Yb atom beyond its usual error, and divalent YbCl₂ by 0.4, in our tests against measurement."], "caution": "The crystal's structure or ground state is in some doubt; see the notes after the results.", "structure": {"cell": {"a": 4.044, "c": 25.73}, "sites": [["Yb", "3a", 0, 0, 0], ["In", "6c", 0, 0, 0.4457], ["P", "6c", 0, 0, 0.2674]], "relaxed_in": "r²SCAN", "starting_structure": "a calculated one from the Alexandria database"}, "values": {"band_gap_eV": 0.55, "gap_type": "indirect", "valence_top_at": "zone-boundary point k = (0, 0, 1.5)", "conduction_bottom_at": "zone-boundary point k = (0.5, 0, 0.5)", "least_direct_gap_eV": 0.8, "least_direct_gap_at": "zone-boundary point k = (0, 0, 1.5)", "band_gap_with_spin_orbit_eV": 0.45, "least_direct_gap_with_spin_orbit_eV": 0.71}, "ground_state": {"method": "r²SCAN", "program": "dft", "energy_above_hull_meV_per_atom": 0, "band_gap_eV": 0.0, "band_gap_with_spin_orbit_eV": 0.0, "magnetic_order": "none"}, "notes_on_the_results": {"notes": ["The structure was relaxed as a metal's, since r²SCAN leaves it no gap.", "The remaining notes are on the crystal's structure and ground state.", "r²SCAN puts ytterbium's filled 4f states too high, which often closes a gap. In that functional the crystal's electrons nearly fill whole bands, so the real one may well be a semiconductor.", "Spin–orbit coupling takes the ground state's density of states at the Fermi level from 0.06 to 0.81 per eV per atom. So large a change may come from a sharp peak, and is then unreliable."]}, "run_times": {"this_property": ["HSE06 single point with band energies, 2 runs (5 atoms, 196 k-points, bands at 3 k-points): 31 to 63 s each on 16 vCPUs.", "HSE06+SOC single point with band energies, 2 runs (5 atoms, 196 k-points): 5.5 min (bands at 1 k-point) and 7.7 min (bands at 3 k-points) on 16 vCPUs (Intel Xeon).", "Together these used 3.9 vCPU-hours."]}}